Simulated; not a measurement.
{"material": "amorphous As₄₁Ge₂₈Se₃₁", "nominal_atomic_percent": {"As": 41.0, "Ge": 28.0, "Se": 31.0}, "how_its_cells_were_made": "A learned potential (a NEP) cooled 6 melts of about 100 atoms (starting temperature 1200 K) at 0.7 K/ps, under 0.3 GPa, and another, PET-MAD, annealed them. VASP, in r²SCAN+rVV10 without spin, then relaxed each glass's atoms and volume at 0 K. The melts were cooled under a load, which was chosen to bring six trial glasses near their measured densities. So fast a quench leaves more disorder than a real glass has, and the composition may really crystallise or unmix.", "cell": "Number 5 of 6. One cell's values scatter about the glass's.", "atoms_in_the_cell": {"As": 40, "Ge": 27, "Se": 30}, "structure": {"method": "A learned potential's quench, last relaxed in r²SCAN+rVV10 by our DFT code.", "cubic_cell_side_angstrom": 13.724, "positions_angstrom": {"As": [[0.19, 10.28, 0.38], [0.14, 2.13, 7.02], [8.5, 8.57, 12.82], [11.29, 1.57, 7.67], [11.05, 9.75, 4.41], [8.54, 4.82, 2.58], [3.47, 2.69, 8.59], [2.93, 10.56, 9.59], [10.11, 7.05, 12.07], [1.41, 5.94, 5.04], [10.59, 5.11, 1.09], [12.51, 5.13, 2.58], [13.04, 7.53, 2.83], [7.25, 1.37, 0.64], [11.17, 12.27, 4.5], [4.42, 6.49, 7.82], [4.91, 4.75, 0.68], [12.19, 8.47, 0.69], [12.02, 12.54, 2.13], [3.57, 0.9, 13.14], [1.44, 9.73, 11.78], [11.26, 7.84, 8.18], [5.49, 1.21, 2.37], [11.66, 2.94, 0.52], [6.97, 0.43, 6.13], [0.89, 11.98, 9.17], [3.68, 0.38, 7.89], [8.98, 3.14, 4.35], [9.05, 1.23, 2.76], [12.1, 9.57, 9.7], [9.72, 11.95, 1.33], [8.87, 12.62, 3.64], [0.44, 8.55, 6.77], [2.34, 5.58, 8.75], [12.46, 0.5, 9.49], [4.55, 13.05, 1.06], [13.16, 10.63, 7.72], [0.01, 7.99, 10.69], [5.88, 3.0, 9.15], [1.62, 7.92, 8.83]], "Ge": [[7.15, 3.84, 0.75], [11.43, 1.2, 2.28], [3.39, 7.2, 5.69], [10.42, 9.68, 1.97], [9.2, 12.32, 10.26], [5.66, 4.48, 7.12], [5.79, 12.31, 9.7], [2.95, 5.44, 3.06], [6.71, 0.68, 8.58], [9.36, 9.29, 7.58], [3.82, 2.63, 1.15], [6.19, 5.19, 3.96], [0.18, 2.46, 9.45], [4.64, 0.93, 5.74], [11.38, 3.89, 4.45], [1.36, 13.63, 7.36], [5.24, 4.15, 11.88], [6.22, 7.35, 13.04], [0.44, 3.05, 13.4], [3.4, 12.95, 4.34], [1.88, 4.14, 6.66], [3.15, 8.13, 12.62], [11.78, 0.53, 11.81], [6.61, 11.6, 6.01], [1.58, 7.19, 1.9], [9.52, 6.98, 9.71], [11.16, 3.92, 8.34]], "Se": [[4.99, 11.23, 4.15], [7.66, 8.31, 8.92], [7.71, 4.62, 12.29], [1.64, 3.1, 2.0], [1.71, 6.35, 13.33], [1.22, 12.54, 5.25], [10.21, 2.19, 12.51], [8.61, 8.16, 1.5], [2.54, 9.43, 5.89], [11.93, 5.16, 6.39], [4.76, 7.22, 11.09], [1.85, 9.63, 1.94], [7.47, 5.55, 6.04], [8.84, 9.23, 5.23], [10.91, 12.01, 11.91], [4.92, 7.35, 3.84], [4.73, 8.9, 0.48], [5.13, 10.79, 7.98], [0.04, 0.53, 13.12], [9.61, 11.66, 7.98], [2.22, 2.25, 10.62], [7.31, 11.4, 11.29], [5.71, 1.52, 12.19], [9.07, 4.67, 9.12], [12.77, 4.49, 10.01], [8.8, 0.91, 9.78], [4.29, 3.37, 5.32], [2.42, 13.15, 2.18], [12.65, 1.87, 4.2], [3.85, 12.28, 11.06]]}}, "density": {"method": "The volume that VASP's r²SCAN+rVV10 gave after the learned potential's quench.", "known_error": "It was about 4% under the measured density in 32 chalcogenide glasses and films.", "g_per_cm3": 4.71}, "thermal_conductivity": {"method": "Calculated by the harmonic theory of Allen and Feldman, in r²SCAN+rVV10 without spin, by our plane-wave PAW DFT code. That relaxed the cell's atoms again at its volume, to 0.003 eV/Å, and found its force constants by perturbation theory, at 300 eV and Γ. They were interpolated to 4×4×4 wavevectors. The long-ranged forces of the Born charges are left out in this cell, where the filled and empty levels at that k-point, which may be a defect's, lie within 0.5 eV, and the levels there are smeared by 0.05 eV. A mode's diffusivity sums its couplings to the others by the heat flux, and we gave that sum's delta function a Gaussian's standard deviation of 0.46 meV, which is four spacings of the lower half of the modes. The modes have Bose–Einstein statistics, and the structure is frozen at every temperature. Anharmonicity, the long free paths of sound waves, any electrons' heat and a film's interfaces are left out.", "known_error": "It usually reads low, and it failed its check on changes. For about 35 chalcogenide glasses and films at room temperature, it gave a median of about 0.75 of the measured value, and 0.6 to 1.15 for eight in ten. Most bulk selenides read about 0.7, as did Ge₂Sb₂Te₅, the best-measured film, while one laboratory's films and two Te-rich glasses mostly read high. It followed the changes among bulk Ge–Ga–Se glasses, but among like tellurides it did worse than assuming none. Other temperatures are unchecked, and many such glasses soften or crystallise below 600 K.", "at_300_k_w_per_m_k": 0.18, "along_x_y_and_z_at_300_k_w_per_m_k": [0.179, 0.174, 0.188], "by_temperature_w_per_m_k": {"100 K": 0.16, "150 K": 0.172, "200 K": 0.176, "250 K": 0.179, "300 K": 0.18, "400 K": 0.182, "500 K": 0.182, "600 K": 0.183}}, "run_times": ["r²SCAN+rVV10 relaxation, perturbation theory and Allen–Feldman sums in our DFT code (97 atoms): 853 s on 16 vCPUs (AMD EPYC)."]}